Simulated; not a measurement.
{"formula": "C16H14N4O6", "space_group": "P2_1/c", "property": "point defect", "of": {"defect": "Cl on O's site", "site": ["O", "4e", 0.0064, 0.2535, 0.172]}, "method": {"name": "HSE06 supercell at one k-point, with the atoms held where r²SCAN+rVV10 left them after a search in PBEsol, and corrected for its size", "program": "VASP 6.6.1, with our DFT code for the band gap and the permittivities, and pydefect 0.10.1 for the correction"}, "notes": ["Only the nearest neighbours are listed, so longer bonds may be left out."], "caution": "Some of these results are doubtful; see the notes after them.", "structure": {"cell": {"a": 13.279, "b": 5.354, "c": 10.895, "beta": 110.24}, "sites": [["C", "4e", 0.0016, 0.114, 0.0776], ["C", "4e", 0.0761, 0.064, 0.0072], ["C", "4e", 0.2057, 0.6133, 0.2076], ["C", "4e", 0.2301, 0.5391, 0.8464], ["C", "4e", 0.3065, 0.6453, 0.1997], ["C", "4e", 0.3325, -0.0003, 0.3435], ["C", "4e", 0.3706, 0.6615, 0.7691], ["C", "4e", 0.4042, 0.2065, 0.4159], ["H", "4e", 0.0932, 0.7458, 0.291], ["H", "4e", 0.1516, 0.0361, 0.6594], ["H", "4e", 0.192, 0.0773, 0.3993], ["H", "4e", 0.2936, 0.1447, 0.9926], ["H", "4e", 0.3353, 0.5176, 0.1422], ["H", "4e", 0.4184, -0.0058, 0.0321], ["H", "4e", 0.4506, 0.634, 0.7665], ["O", "4e", 0.0064, 0.2535, 0.172], ["O", "4e", 0.1674, 0.1425, 0.0192], ["O", "4e", 0.4932, 0.2303, 0.4037], ["N", "4e", 0.171, 0.7299, 0.7801], ["N", "4e", 0.3699, 0.1432, 0.9908]], "relaxed_in": "r²SCAN+rVV10", "starting_structure": "a measured one from the Crystallography Open Database"}, "values": {"host_band_gap_eV": 2.63, "stable_charges": [1, 0], "further_charges_may_be_stable": true, "transition_levels": [{"charges": "+1/0", "above_valence_band_eV": null, "below_conduction_band_eV": null}]}, "ground_state": {"method": "r²SCAN+rVV10", "program": "our DFT code", "energy_above_hull_meV_per_atom": 229, "magnetic_order": "none"}, "notes_on_the_results": {"notes": ["Charges from +1 to −1 were calculated, in a supercell of 160 atoms whose images lie 10.7 Å apart. There, at one mean-value k-point, away from Γ, VASP relaxed twelve defect structures with PBEsol, and then, with r²SCAN+rVV10, the best at each charge that the defect held. A relaxation stops, often at its first step in the second functional, once it is predicted to gain under 4 meV more in the first or 8 meV in the second, and that gain is counted. One that runs out of steps may have up to 50 meV left. The size correction (after Kumagai and Oba) uses a static permittivity of 4.0 to 6.3 by axis. Of three sites it is on the one that is lowest at a charge of +1, by 0.18 and 0.64 eV in PBEsol. Its other charges were started only there, and on another site its levels may differ.", "VASP then ran HSE06 on two of the defect's structures and on the perfect cell, with the atoms held. Those are the states that were stable in r²SCAN or might become so, and the hybrid hasn't tested any other charge. The valence-band top is the perfect cell's highest level, moved by r²SCAN's step from its k-point to the true top, and the gap of 2.6 eV is HSE06's by our DFT code.", "As the Fermi level rises through the gap, the defect's charge goes from +1 to 0. (+1/0) isn't settled: at a charge of 0, the study in r²SCAN, with self-interaction taken out, traps its electron, and the hybrid binds it less than that study does, and by under 0.6 eV if at all, on a structure from that study. It isn't known whether the defect can turn negative.", "Counting from the valence-band top, the study from r²SCAN+rVV10's energies, in the same gap, has (+1/0) at 1.30 eV. That study's energy at a charge of 0 isn't plain r²SCAN's, whose self-interaction tends to spread a carrier. The trapped electron's energy is taken from its orbital, as calculated in the same structure without that carrier. Not all of that study's levels are settled.", "At a charge of +1, it has 1 C at 1.67 Å, where O had 1 C at 1.26 Å and 1 H at 1.51 Å (of which 1 H is now 2.25 Å away), and lies 0.4 Å off the site, and 3 H atoms have moved 0.6 to 0.7 Å away from the defect's site.", "With self-interaction taken out, the study in r²SCAN traps an electron 1.32 eV from the conduction-band bottom, at a charge of 0. Methods can differ by half an eV or more on such a carrier, even on one structure.", "At a charge of −1 the extra electrons spread widely from each of the search's usual starting structures that settled in PBEsol, whose conduction band lies too low. So four distorted starting structures were relaxed again at a k-point where that band lies 0.17 eV higher. None gave a settled structure with those electrons localised in the gap. A DX centre isn't ruled out.", "These further numbers aren't settled. A state at a charge of 0 isn't counted, since a carrier is bound less than in r²SCAN with its self-interaction taken out. If it is counted, then by HSE06's own states, at +1 and 0, (+1/0) lies 0.46 eV below the conduction-band bottom.", "No starting structure put a second electron into the first one's distortion, so a state with two may lie lower than any here, which would deepen its level or add one.", "HSE06 often makes so wide a gap too narrow, by a few tenths of an eV or, in the widest, by over 2 eV, so levels may lie further from one edge or both than is given, and one just inside the true gap may be missed.", "The remaining notes are on the crystal's structure and ground state.", "Its volume ends 5% smaller than in the measured structure from which it began. The calculation leaves out thermal and zero-point expansion.", "In our tests on crystals of molecules, so narrow a gap in r²SCAN+rVV10 was typically 25 to 40% narrower than HSE06's, which may itself be too narrow."], "on_the_method": {"known_error": "Twenty donors' levels were 0.13 eV from measured ones on average, but the eight deeper than 0.1 eV were 0.3 off and the worst 1.2."}}, "run_times": {"this_property": ["Our DFT code, r²SCAN single point, 2 runs (80 atoms): 7 s (18 k-points) and 14 s (60 k-points) on 16 vCPUs (AMD EPYC).", "Our DFT code, r²SCAN single point with band energies, 4 runs (80 atoms): from 8 s (18 k-points, bands at 8 k-points) to 24 s (18 k-points, bands at 46 k-points) on 16 vCPUs (AMD EPYC), summing to 59 s.", "Our DFT code, HSE06 single point with band energies (80 atoms, 18 k-points, bands at 3 k-points): 4.7 min on 32 vCPUs (Intel Xeon).", "Our DFT code, r²SCAN DFPT Γ-point phonons, permittivity and Born charges with their ground state (80 atoms, 30 k-points, further k-points of its own for the field's response): 3.8 min on 16 vCPUs (AMD EPYC).", "pydefect, finite-size charge corrections, 26 runs: 2 to 5 s each on 4 vCPUs (AMD EPYC), summing to 93 s.", "Its runs, timed or not, include those on the perfect crystal, and the semilocal search for the defect's structures."]}}